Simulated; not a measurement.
{"formula": "C22H16AgN2O8S8", "space_group": "P-1", "property": "orbital make-up of the electronic states", "method": {"name": "r²SCAN+rVV10, with Löwdin's projections of the states", "program": "our DFT code", "known_error": "In our tests on 61 crystals, our DFT code and VASP agreed within 0.05 eV on a centre and 1 point on a share nine times in ten, but another choice of orbitals often changes a share by 10 to 60% of itself, and typically moves a centre by 0.1 eV, or by 0.3 for an early metal's d and 0.7 for a metal's p."}, "notes": ["Our DFT code projects the states on free atoms' orbitals, made orthogonal by Löwdin's method, and our own script averages over energy, so counts and shares are approximate.", "A shell's centre is the mean energy of the middle 80% of its filled states, over all its element's atoms, and its marks are the means around their 10% and 90% points. Its count includes its share of the bonds, so a formally empty shell has one too.", "Energies are from the Fermi level, and states are counted down to −12 eV. A shell may have gaps between its marks, so its centre is a mean and needn't be a level. Weight in a distant band can pull a mark far out, and the centre too.", "Densities of states are of both spins, and are converged to about 5%, except beside narrow peaks and in dips. Those at the Fermi level are averaged over about 0.1 eV, so beside a steep edge they take in its tail.", "The rest of the states lies in shells that aren't named, such as most elements' outer s, or in no orbital, as between the atoms. Most metals' empty p shells aren't projected on, so their neighbours' counts and shares take in part of that weight."], "caution": "Some of these results are doubtful; see the notes after them.", "structure": {"cell": {"a": 3.944, "b": 10.092, "c": 16.586, "alpha": 96.95, "beta": 91.42, "gamma": 98.38}, "sites": [["Ag", "1a", 0, 0, 0], ["C", "2i", 0.053, 0.8052, 0.9631], ["C", "2i", 0.3646, 0.64, 0.2623], ["C", "2i", 0.3589, 0.1615, 0.3554], ["C", "2i", 0.4047, 0.1191, 0.2169], ["C", "2i", 0.4185, 0.593, 0.124], ["C", "2i", 0.4181, 0.243, 0.7374], ["C", "2i", 0.4297, 0.7204, 0.6446], ["C", "2i", 0.4502, 0.2703, 0.218], ["C", "2i", 0.4792, 0.7441, 0.1248], ["C", "2i", 0.4857, 0.7328, 0.412], ["C", "2i", 0.5001, 0.75, 0.4952], ["O", "2i", 0.2269, 0.0799, 0.2879], ["O", "2i", 0.2358, 0.5577, 0.1953], ["O", "2i", 0.3056, 0.1911, 0.8049], ["O", "2i", 0.3322, 0.665, 0.7119], ["N", "2i", 0.0772, 0.692, 0.9458], ["H", "2i", 0.2045, 0.3077, 0.2222], ["H", "2i", 0.244, 0.0688, 0.1644], ["H", "2i", 0.2375, 0.7849, 0.1275], ["H", "2i", 0.2554, 0.5438, 0.0719], ["H", "2i", 0.3404, 0.4485, 0.8755], ["H", "2i", 0.3488, 0.9183, 0.783], ["H", "2i", 0.385, 0.2288, 0.9285], ["H", "2i", 0.4201, 0.6988, 0.8353], ["S", "2i", 0.2401, 0.5929, 0.356], ["S", "2i", 0.2595, 0.1086, 0.4492], ["S", "2i", 0.2786, 0.6323, 0.5509], ["S", "2i", 0.289, 0.1501, 0.6436]], "relaxed_in": "r²SCAN+rVV10", "starting_structure": "a measured one from the Crystallography Open Database"}, "values": {"filled_shells": {"Ag 4d": {"electrons_per_atom": 9.7, "centre_eV": -4.58, "lower_mark_eV": -6.4, "upper_mark_eV": -3.2}, "C 2p": {"electrons_per_atom": 2.4, "centre_eV": -6.79, "lower_mark_eV": -10.3, "upper_mark_eV": -2.8}, "O 2p": {"electrons_per_atom": 4.0, "centre_eV": -6.47, "lower_mark_eV": -10.0, "upper_mark_eV": -2.8}, "N 2p": {"electrons_per_atom": 3.6, "centre_eV": -4.14, "lower_mark_eV": -6.0, "upper_mark_eV": -3.4}, "H 1s": {"electrons_per_atom": 0.6, "centre_eV": -7.06, "lower_mark_eV": -10.3, "upper_mark_eV": -4.4}, "S 3p": {"electrons_per_atom": 3.7, "centre_eV": -5.48, "lower_mark_eV": -9.3, "upper_mark_eV": -2.3}}, "states_at_the_fermi_level_per_eV_per_atom": 0.058, "mean_states_per_eV_per_atom_in_ranges_from_the_fermi_level": {"−1.5 to 0 eV": 0.082, "−0.3 to 0 eV": 0.08, "0 to 0.3 eV": 0.048, "0 to 1.5 eV": 0.04}, "shares_at_the_fermi_level_percent": {"S 3p": 53, "C 2p": 36, "O 2p": 8, "the rest": 3}, "states_at_the_fermi_level_per_eV_per_atom_of_its_element": {"Ag 4d": 0.0, "C 2p": 0.053, "O 2p": 0.034, "N 2p": 0.0, "H 1s": 0.001, "S 3p": 0.22}}, "ground_state": {"method": "r²SCAN+rVV10", "program": "our DFT code", "energy_above_hull_meV_per_atom": 417, "magnetic_order": "none"}, "notes_on_the_results": {"notes": ["What a shell has below the lowest energy that is counted, as in the 2s bands of N, O and F, is left out, so its count can be short. That limit may run through a band here, so the marks and centres of C 2p, O 2p and H 1s may depend on it.", "Within 1.5 eV of the Fermi level the density of states, per eV and atom and averaged over about 0.1 eV, is highest (0.33) at the upper end of that range. Unaveraged, it is under 0.002, as in a gap or a very light band, from about +0.37 to +1.37 eV.", "The remaining notes are on the crystal's structure and ground state.", "The ground state's Fermi level lies about 0.6 eV above a gap of about 0.6 eV, with 3 electrons between them for every 57 atoms, and about 0.4 eV below a gap of about 1.0 eV, with 1 hole between them for every 57 atoms."]}, "run_times": {"this_property": ["Our DFT code, r²SCAN+rVV10 single point with density of states (57 atoms, 108 k-points, 476-point k-mesh for the density of states): 6.1 min on 16 vCPUs (Intel Xeon)."]}}